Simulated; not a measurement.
{"formula": "Pb4BiO4(PO4)", "space_group": "P-1", "property": "relaxed structure and formation energy", "method": {"name": "r²SCAN+rVV10", "program": "dft", "known_error": "On layered crystals in our tests, it missed measured formation enthalpies by 0.08 eV per atom and volumes by 1.9% on average. Its competing phases and elements may have used any of our builds. Put on one zero, their energies agreed within 0.13 meV per atom in nine of ten, but about one magnetic run in fifty ended in another state."}, "notes": ["The values with spin–orbit coupling rest on a further run, with no atom moved. All the others leave it out. In our tests on four compounds of Pb, formation energies lay 0.12 eV per atom below measured enthalpies on average without the coupling, and 0.03 below with it.", "The hull is built from a list of measured and predicted phases of these elements, in the same method. Most of those were relaxed by a learned potential and then loosely by DFT, which in a few left the potential's cell as it was.", "Without spin–orbit coupling, which lowers free atoms of Tl, Pb, Bi and Po, the cohesive energy is too high.", "A label such as Pb1 counts that element's sites, in the structure's order.", "The formation energy is relative to fcc Pb, rhombohedral Bi, black P (measured enthalpies usually start from red P or else from white P, which lies higher) and O₂ molecules.", "Our list of phases has no other structure of this formula, so none was compared.", "Without spin–orbit coupling, a wide gap in r²SCAN+rVV10 of an oxide of Bi is typically within about 10% of the measured edge of absorption.", "With spin–orbit coupling a gap in r²SCAN+rVV10 is usually too narrow, so it needn't be nearer the real one than the gap without."], "structure": {"cell": {"a": 6.279, "b": 7.259, "c": 10.778, "alpha": 99.48, "beta": 106.76, "gamma": 90.07}, "sites": [["Pb", "2i", 0.2197, 0.0548, 0.1995], ["Pb", "2i", 0.2229, 0.544, 0.1976], ["Pb", "2i", 0.2652, 0.3817, 0.5265], ["Pb", "2i", 0.2666, 0.8787, 0.5277], ["Bi", "2i", 0.3214, 0.7254, 0.9001], ["P", "2i", 0.2531, 0.2031, 0.8088], ["O", "2i", -0.0092, 0.817, 0.2793], ["O", "2i", 0.0076, 0.3088, 0.2341], ["O", "2i", 0.2936, 0.0529, 0.8988], ["O", "2i", 0.2975, 0.3973, 0.899], ["O", "2i", 0.3491, 0.1039, 0.4173], ["O", "2i", 0.3592, 0.6031, 0.4134], ["O", "2i", 0.4138, 0.1811, 0.7231], ["O", "2i", 0.4977, 0.6924, 0.7634]], "relaxed_in": "r²SCAN+rVV10", "before_relaxation": {"source": "a measured one from the Crystallography Open Database", "space_group": "P-1", "cell": {"a": 6.215, "b": 7.44, "c": 10.498, "alpha": 100.19, "beta": 103.73, "gamma": 90.05}, "sites": [["Pb", "2i", 0.2321, 0.0641, 0.2034], ["Pb", "2i", 0.2386, 0.5351, 0.2033], ["Pb", "2i", 0.2653, 0.3846, 0.5356], ["Pb", "2i", 0.267, 0.8815, 0.5342], ["Bi", "2i", 0.307, 0.7268, 0.9099], ["P", "2i", 0.232, 0.2055, 0.8179], ["O", "2i", 0.001, 0.806, 0.277], ["O", "2i", 0.034, 0.315, 0.243], ["O", "2i", 0.263, 0.063, 0.9], ["O", "2i", 0.265, 0.389, 0.91], ["O", "2i", 0.35, 0.104, 0.422], ["O", "2i", 0.355, 0.606, 0.415], ["O", "2i", 0.412, 0.192, 0.732], ["O", "2i", 0.484, 0.688, 0.754]]}}, "values": {"formation_energy_eV_per_atom": -1.688, "energy_above_hull_meV_per_atom": 0, "cohesive_energy_eV_per_atom": 4.64, "band_gap_eV": 2.93, "gap_is_direct": false, "least_direct_gap_eV": 2.96, "density_g_per_cm3": 8.58, "volume_Å3_per_atom": 16.55, "magnetic_order": "none", "formation_energy_with_spin_orbit_eV_per_atom": -1.583, "band_gap_with_spin_orbit_eV": 2.78, "least_direct_gap_with_spin_orbit_eV": 2.82, "dimensions_of_bonding": 2, "is_polar": false, "nearest_neighbours_Å": {"P–O": 1.54, "Bi–O": 2.07, "Pb–O": 2.2}, "neighbours": {"Pb1 and Pb2": "5 O at 2.20 to 2.88 Å [1 more O at 3.14 to 3.18 Å]", "Pb3": "4 O (3 at 2.26 to 2.34 and 1 at 2.71 Å) [PbO₄, all to one side, with angles of 72 to 146°; 2 more O at 3.06 to 3.11 Å]", "Pb4": "5 O (3 at 2.31 to 2.34 and 2 at 2.70 to 2.73 Å) [1 more O at 3.07 Å]", "Bi": "6 O (4 at 2.07 to 2.39 and 2 at 2.98 to 2.99 Å)", "P": "4 O (2 at 1.54 and 2 at 1.55 Å)", "O1": "1 P at 1.54 Å and 3 Pb (2 at 2.64 and 1 at 2.70 Å)", "O2 and O8": "1 Bi at 2.07 to 2.14 Å and 2 Pb at 2.32 to 2.45 Å", "O3 and O4": "1 P at 1.55 Å and 2 Bi (1 at 2.38 to 2.39 and 1 at 2.98 to 2.99 Å)", "O5 and O6": "4 Pb at 2.20 to 2.34 Å", "O7": "1 P at 1.54 Å and 4 Pb at 2.71 to 2.88 Å"}, "shortest_distances_of_other_pairs_Å": {"Pb–Pb": 3.55, "Pb–Bi": 3.7}, "lowest_mixture_of_other_formulas": [{"formula": "Pb8O5(PO4)2", "space_group": "C2/m", "share_of_atoms": 0.753, "formation_energy_eV_per_atom": -1.754, "structure_is_from": "the Materials Project"}, {"formula": "Bi24O33(PO4)2", "space_group": "P222", "share_of_atoms": 0.199, "formation_energy_eV_per_atom": -1.505, "structure_is_by_analogy": true}, {"formula": "PbO", "space_group": "P4/nmm", "share_of_atoms": 0.048, "formation_energy_eV_per_atom": -1.271, "structure_is_from": "the Materials Project"}], "energy_above_that_mixture_meV_per_atom": -6}, "measured": ["Measured at an unlisted temperature: a = 6.215 Å, b = 7.440 Å, c = 10.498 Å, α = 100.19°, β = 103.73° and γ = 90.05° (Giraud et al., Journal of Solid State Chemistry, 1999; COD 1004143). The relaxed volume is 0.1% smaller. In the measured cell, the relaxed fractional coordinates put every atom within 0.27 Å of its measured place. One Bi atom's 4 nearest O in the measured crystal lie at a mean of 2.38 Å, and in the relaxed one the same atoms lie at a mean of 2.24 Å. Either the calculation or the measurement may be at fault, since published coordinates are often much less sure than the cell.", "Measured: volume 16.56 Å³/atom (diffraction)."], "notes_on_the_results": {"notes": ["DFT reaches this structure both by itself and after a learned potential has taken the relaxation's first steps. No distortion of lower symmetry was looked for, except any that an order of spins or orbitals brings, so the crystal may be unstable against one.", "Through their 5 O, Pb1 and Pb2 each share edges with 4 Pb, and corners with 2 Pb (Pb–O–Pb 116 to 136°), 2 Bi and 2 P. Through its 4 O, Pb3 shares edges with 4 Pb, and corners with 4 Pb (Pb–O–Pb 101 to 136°) and 1 P. Through its 5 O, Pb4 shares edges with 6 Pb, and corners with 2 Pb (Pb–O–Pb 101 to 136°) and 2 P. Through its 6 O, Bi shares edges with 2 Bi and 1 P, and corners with 4 Pb and 2 P. Through its 4 O, P shares an edge with 1 Bi, and corners with 7 Pb and 2 Bi.", "The strongest bonds, judged by their lengths, form layers, and the shortest contact between those is Bi–O at 2.98 Å.", "The relaxed crystal is itself among the listed phases, one from the Materials Project, and the Materials Project or the COD lists a sample in its space group.", "No moments survive from a start with parallel spins.", "The band gap is indirect, from the zone-boundary point k = (0, 0, 0.5) to a point near k = (0.09, 0, −0.28). At their nearest, the two edges' k-points lie 0.18 Å⁻¹ apart. The least direct gap lies at the zone-boundary point k = (0, 0, 0.5). Here k is in the reciprocal axes of the conventional cell."]}, "run_times": {"relaxation_and_ground_state": ["The learned potential PET-MAD, first guess at the structure, which DFT may not use (28 atoms): 12 s on 4 vCPUs (Intel Xeon).", "r²SCAN+rVV10 single point, 3 runs (28 atoms): from 9 s (18 k-points) to 18 s (24 k-points, spin-polarised) on 16 vCPUs (AMD EPYC), summing to 44 s.", "r²SCAN+rVV10 relaxation, 3 runs (28 atoms): from 17 s (18 k-points, 8 steps) to 32 s (24 k-points, 10 steps) on 16 vCPUs (AMD EPYC), summing to 78 s.", "r²SCAN+rVV10 single point with band energies, 2 runs (28 atoms, 24 k-points): 15 s (bands at 31 k-points) and 28 s (bands at 108 k-points) on 16 vCPUs (AMD EPYC).", "r²SCAN+rVV10+SOC single point with band energies, 2 runs (28 atoms, 18 k-points): 37 s (bands at 14 k-points) and 55 s (with a search for the band edges over many further k-points) on 16 vCPUs (AMD EPYC).", "Together these used 69 vCPU-minutes."]}}